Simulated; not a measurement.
{"formula": "Y4ScPd5", "space_group": "P4/mmm", "property": "electric field gradients and quadrupole couplings", "method": {"name": "r²SCAN", "program": "our DFT code", "known_error": "In our tests on 74 crystals, 83 quadrupole couplings of various elements lay typically 10% from the measured ones, and within 25% four times in five, though small ones can be far off."}, "notes": ["The gradients are for atoms at rest. Vzz is the tensor's principal value of largest size. A coupling is the size of eQVzz/h, for the isotope's tabulated quadrupole moment Q (Stone, IAEA, INDC(NDS)-0833, 2021). A site's number counts its element's sites in the structure's order."], "caution": "Some of these results are doubtful; see the notes after them.", "structure": {"cell": {"a": 3.455, "c": 17.336}, "sites": [["Y", "2g", 0, 0, 0.1932], ["Y", "2g", 0, 0, 0.3976], ["Sc", "1a", 0, 0, 0], ["Pd", "1d", 0.5, 0.5, 0.5], ["Pd", "2h", 0.5, 0.5, 0.0876], ["Pd", "2h", 0.5, 0.5, 0.295]], "relaxed_in": "r²SCAN", "starting_structure": "a calculated one from the Alexandria database"}, "values": {"sites": {"Y1": {"Vzz_1e21_V_per_m2": -1.1, "asymmetry": 0.0}, "Y2": {"Vzz_1e21_V_per_m2": -1.2, "asymmetry": 0.0}, "Sc": {"Vzz_1e21_V_per_m2": 1.55, "asymmetry": 0.0, "Vzz_axis": "along c", "isotope": "45Sc", "quadrupole_coupling_size_MHz": 8.23, "highest_NQR_line_MHz": 1.76}, "Pd1": {"Vzz_1e21_V_per_m2": 1.05, "asymmetry": 0.0, "isotope": "105Pd", "quadrupole_coupling_size_MHz": 16.7, "highest_NQR_line_MHz": 5.02}, "Pd2": {"Vzz_1e21_V_per_m2": -1.87, "asymmetry": 0.0, "isotope": "105Pd", "quadrupole_coupling_size_MHz": 29.9, "highest_NQR_line_MHz": 8.96}, "Pd3": {"Vzz_1e21_V_per_m2": 0.86, "asymmetry": 0.0, "isotope": "105Pd", "quadrupole_coupling_size_MHz": 13.7, "highest_NQR_line_MHz": 4.12}}}, "ground_state": {"method": "r²SCAN", "program": "our DFT code", "energy_above_hull_meV_per_atom": 35, "magnetic_order": "none"}, "notes_on_the_results": {"notes": ["The gradient at Pd1, Pd2 and Pd3 is what is left of large parts that cancel. In our repeats of gradients over 0.3 × 10²¹ V/m² that passed our other checks, our DFT code's and VASP's sizes differed by over a quarter at 3 of 36 sites of Pd and 12 of 55 of Pt.", "At Y1, Y2, Pd1, Pd2 and Pd3, a coarser mesh of k-points may change the gradient by up to a quarter, or by 0.04 × 10²¹ V/m² where it is small."]}, "run_times": {"this_property": ["Our DFT code, r²SCAN single point with electric field gradients (10 atoms, 1,944 k-points): 17 s on 16 vCPUs (AMD EPYC).", "Our DFT code, r²SCAN single point with electric field gradients (10 atoms, 900 k-points): 34 s on 4 vCPUs (AMD EPYC).", "Together these used 6.8 vCPU-minutes."]}}